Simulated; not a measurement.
{"formula": "Na4FeO4", "space_group": "P-1", "property": "orbital make-up of the electronic states", "method": {"name": "r²SCAN+U (U = 2.5 eV on Fe), with Löwdin's projections of the states", "program": "our DFT code", "known_error": "In our tests on eleven compounds of Cr to Ni, VASP's U, which acts on other orbitals than our DFT code's, gave the d states 1 to 9 points more of the valence edge, in one made the lowest empty state another band's, and moved the d states' centre up by up to 0.4 eV and the anion's p down by up to 0.6 in the five where those were compared, while another choice of orbitals often changes a share by 10 to 60% of itself."}, "notes": ["Our DFT code projects the states on free atoms' orbitals, made orthogonal by Löwdin's method, and our own script averages over energy, so counts and shares are approximate.", "A shell's centre is the mean energy of the middle 80% of its filled states, over all its element's atoms, and its marks are the means around their 10% and 90% points. Its count includes its share of the bonds, so a formally empty shell has one too.", "What a shell has below the lowest energy that is counted, as in the 2s bands of N, O and F, is left out, so its count can be short.", "Energies are from the valence-band top, and states are counted down to −12 eV. A shell may have gaps between its marks, so its centre is a mean and needn't be a level. Weight in a distant band can pull a mark far out, and the centre too.", "The U lowers the filled states of the shell that it acts on and raises the empty ones, so these figures depend on its size.", "The shares of the highest filled and the lowest empty state are means over any states that are degenerate with them. Those within 0.3 eV can differ, since a flatter band nearby can outweigh that state.", "The rest of the states lies in shells that aren't named, such as most elements' outer s, or in no orbital, as between the atoms. Most metals' empty p shells aren't projected on, so their neighbours' counts and shares take in part of that weight.", "The remaining notes are on the crystal's structure and ground state.", "In our tests on oxides, the gap in r²SCAN with a U missed measured ones by 0.5 eV on average, and was about as often too wide as too narrow.", "r²SCAN+U can choose the wrong magnetic order, or give one to a crystal that really has none."], "caution": "The crystal's structure or ground state is in some doubt; see the notes after the results.", "structure": {"cell": {"a": 5.728, "b": 5.734, "c": 8.14, "alpha": 72.28, "beta": 88.15, "gamma": 69.52}, "sites": [["Na", "2i", 0.2093, 0.0967, 0.3652], ["Na", "2i", 0.2295, 0.7504, 0.1655], ["Na", "2i", 0.2614, 0.2977, 0.9814], ["Na", "2i", 0.2774, 0.4519, 0.567], ["Fe", "2i", 0.2796, 0.9085, 0.748], ["O", "2i", 0.0297, 0.1888, 0.615], ["O", "2i", 0.0984, 0.7443, 0.8918], ["O", "2i", 0.4744, 0.0671, 0.7991], ["O", "2i", 0.4946, 0.3364, 0.3278]], "relaxed_in": "r²SCAN+U (U = 2.5 eV on Fe)", "starting_structure": "a measured one from the Crystallography Open Database"}, "values": {"filled_shells": {"Fe 3d": {"electrons_per_atom": 5.8, "centre_eV": -4.89, "lower_mark_eV": -6.3, "upper_mark_eV": -1.3}, "O 2p": {"electrons_per_atom": 5.2, "centre_eV": -2.11, "lower_mark_eV": -4.0, "upper_mark_eV": -0.7}}, "shares_within_0.3_eV_of_the_valence_band_top_percent": {"O 2p": 78, "Fe 3d": 19, "the rest": 3}, "shares_within_0.3_eV_of_the_conduction_band_bottom_percent": {"O 2p": 62, "Fe 3d": 32, "the rest": 6}, "shares_of_the_highest_filled_state_percent": {"O 2p": 80, "Fe 3d": 18, "the rest": 2}, "shares_of_the_lowest_empty_state_percent": {"O 2p": 60, "Fe 3d": 32, "the rest": 8}}, "ground_state": {"method": "r²SCAN+U", "program": "our DFT code", "energy_above_hull_meV_per_atom": 0, "magnetic_order": "antiferromagnetic"}, "notes_on_the_results": {"notes": ["The remaining notes are on the crystal's structure and ground state.", "The electrons with a U may settle in several states, and this is the lowest that a search found in this cell."]}, "run_times": {"this_property": ["Our DFT code, r²SCAN+U single point with density of states (36 atoms, 45 k-points, 420-point k-mesh for the density of states, spin-polarised): 5.2 min on 16 vCPUs (AMD EPYC)."]}}